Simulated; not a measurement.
{"formula": "SrSmInBr6", "space_group": "P-31c", "property": "orbital make-up of the electronic states", "method": {"name": "r²SCAN+rVV10, with Löwdin's projections of the states", "program": "our DFT code", "known_error": "In our tests on 61 crystals, our DFT code and VASP agreed within 0.05 eV on a centre and 1 point on a share nine times in ten, but another choice of orbitals often changes a share by 10 to 60% of itself, and typically moves a centre by 0.1 eV, or by 0.3 for an early metal's d and 0.7 for a metal's p."}, "notes": ["Our DFT code projects the states on free atoms' orbitals, made orthogonal by Löwdin's method, and our own script averages over energy, so counts and shares are approximate.", "A shell's centre is the mean energy of the middle 80% of its filled states, over all its element's atoms, and its marks are the means around their 10% and 90% points. Its count includes its share of the bonds, so a formally empty shell has one too.", "Energies are from the valence-band top, and states are counted down to −17 eV. A shell may have gaps between its marks, so its centre is a mean and needn't be a level. Weight in a distant band can pull a mark far out, and the centre too.", "The shares of the highest filled and the lowest empty state are means over any states that are degenerate with them. Those within 0.3 eV can differ, since a flatter band nearby can outweigh that state.", "The rest of the states lies in shells that aren't named, such as most elements' outer s, or in no orbital, as between the atoms. Most metals' empty p shells aren't projected on, so their neighbours' counts and shares take in part of that weight.", "The empty d shell of Sr is projected on for the shares, and not for the counts.", "The d shells of Sr and Sm are wide enough to take in part of the neighbours' states, so their weight in the filled states can be too high.", "These states are calculated without spin–orbit coupling, which would split Br 4p and In 5p.", "The remaining notes are on the crystal's structure and ground state.", "Sm is calculated as trivalent, with its 4f electrons held in the core, so their moment and levels are left out. Its PAW file is pslibrary's, regenerated with an added f projector that was set by agreement with VASP.", "Sm's empty 4f level may really lie below the conduction band, and narrow the gap.", "The gap in r²SCAN+rVV10 is usually too narrow, unless a real 4f level lies inside it."], "structure": {"cell": {"a": 7.654, "c": 13.301}, "sites": [["Sr", "2c", "1/3", "2/3", 0.25], ["Sm", "2d", "2/3", "1/3", 0.25], ["In", "2b", 0, 0, 0], ["Br", "12i", 0.0179, 0.3731, 0.6263]], "relaxed_in": "r²SCAN+rVV10", "starting_structure": "a calculated one from the Alexandria database"}, "values": {"filled_shells": {"Sm 5d": {"electrons_per_atom": 1.7, "centre_eV": null, "lower_mark_eV": null, "upper_mark_eV": -2.0}, "In 5s": {"electrons_per_atom": 2.0, "centre_eV": -2.26, "lower_mark_eV": -4.4, "upper_mark_eV": -0.3}, "In 5p": {"electrons_per_atom": 0.8, "centre_eV": null, "lower_mark_eV": null, "upper_mark_eV": -2.1}, "Br 4p": {"electrons_per_atom": 5.5, "centre_eV": -2.44, "lower_mark_eV": -3.4, "upper_mark_eV": -1.6}}, "shares_within_0.3_eV_of_the_valence_band_top_percent": {"Br 4p": 50, "In 5s": 45, "Sm 5d": 1, "Sr 4d": 1, "the rest": 3}, "shares_within_0.3_eV_of_the_conduction_band_bottom_percent": {"Sm 5d": 66, "In 5p": 19, "Br 4p": 6, "Sr 4d": 5, "the rest": 5}, "shares_of_the_highest_filled_state_percent": {"Br 4p": 53, "In 5s": 45, "the rest": 2}, "shares_of_the_lowest_empty_state_percent": {"Sm 5d": 64, "In 5p": 25, "Sr 4d": 5, "Br 4p": 3, "the rest": 4}}, "ground_state": {"method": "r²SCAN+rVV10", "program": "our DFT code", "energy_above_hull_meV_per_atom": 64, "magnetic_order_without_4f_moments": "none"}, "notes_on_the_results": {"notes": ["Part of Sm 5d lies far down, among the s bands, which pull its lower mark down to −13.0 eV, and can pull its centre too, which comes out at −3.77 eV, so neither is given as a value.", "Part of In 5p lies far down, among the s bands, which pull its lower mark down to −14.5 eV, and can pull its centre too, which comes out at −4.78 eV, so neither is given as a value."]}, "run_times": {"this_property": ["Our DFT code, r²SCAN+rVV10 single point with density of states, 2 runs (18 atoms, 48 k-points, 405-point k-mesh for the density of states): 64 to 79 s each on 16 vCPUs (Intel Xeon).", "Of these, the runs added for the analysis of the shells (methods run: r²SCAN+rVV10) used 17 vCPU-minutes.", "Of these, the runs added for the analysis of the band edges (methods run: r²SCAN+rVV10) used 21 vCPU-minutes.", "A calculation may also rest on runs that weren't added for it."]}}